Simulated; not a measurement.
{"formula": "Ag5InF8", "space_group": "I-4", "property": "electric field gradients and quadrupole couplings", "method": {"name": "r²SCAN", "program": "dft", "known_error": "In our tests on 74 crystals, 83 quadrupole couplings of various elements lay typically 10% from the measured ones, and within 25% four times in five, though small ones can be far off."}, "notes": ["The gradients are for atoms at rest. Vzz is the tensor's principal value of largest size. A coupling is the size of eQVzz/h, for the isotope's tabulated quadrupole moment Q (Stone, IAEA, INDC(NDS)-0833, 2021). A site's number counts its element's sites in the structure's order.", "Spin–orbit coupling is left out, which can move the gradients at and beside In. In our tests it moved some heavy elements' by next to nothing, and Bi's in Bi₂Se₃ by over half.", "The remaining notes are on the crystal's structure and ground state.", "r²SCAN puts Cu's and Ag's filled d levels too high, so such a compound's gap is typically 1 to 2 eV too narrow, and can close."], "caution": "The crystal's structure or ground state is in some doubt; see the notes after the results.", "structure": {"cell": {"a": 7.119, "c": 7.281}, "sites": [["Ag", "2a", 0, 0, 0], ["Ag", "8g", 0.0956, 0.2536, 0.6638], ["In", "2c", 0, 0.5, 0.25], ["F", "8g", 0.0533, 0.3268, 0.995], ["F", "8g", 0.0703, 0.2185, 0.3309]], "relaxed_in": "r²SCAN", "starting_structure": "a guess, made by putting other elements into another crystal's structure, and relaxing or resizing it with learned potentials"}, "values": {"sites": {"Ag1": {"Vzz_1e21_V_per_m2": 13.7, "asymmetry": 0.0}, "Ag2": {"Vzz_1e21_V_per_m2": -2.73, "asymmetry": 0.75}, "In": {"Vzz_1e21_V_per_m2": 1.99, "asymmetry": 0.0, "Vzz_axis": "along c", "isotope": "115In", "quadrupole_coupling_size_MHz": 37.2, "highest_NQR_line_MHz": 6.2}, "F1": {"Vzz_1e21_V_per_m2": 5.57, "asymmetry": 0.3}, "F2": {"Vzz_1e21_V_per_m2": 5.48, "asymmetry": 0.47}}}, "ground_state": {"method": "r²SCAN", "program": "dft", "energy_above_hull_meV_per_atom": 14, "magnetic_order": "none"}, "notes_on_the_results": {"notes": ["By Löwdin's projections, In's p orbital along the axis of Vzz holds 0.36 electrons, and the two across it 0.36 each on average. These counts move charge from anions to cations, so they compare only between sites with like neighbours, and to about 0.03 electron. In our tests an imbalance of under 0.2 electron followed the gradient poorly.", "The remaining notes are on the crystal's structure and ground state.", "Learned potentials relaxed some other structures of this formula and put them higher, and DFT didn't calculate them, so one may still be lower."]}, "run_times": {"this_property": ["r²SCAN single point with electric field gradients (14 atoms, 6×6×6 k-mesh): 20 s on 4 vCPUs (AMD EPYC).", "r²SCAN single point (14 atoms, 6×6×6 k-mesh): 26 s on 4 vCPUs (AMD EPYC).", "Together these used 3.1 vCPU-minutes."]}}